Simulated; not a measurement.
{"formula": "CoRhSb2", "space_group": "P-3m1", "property": "altermagnetism and spin splitting", "method": {"name": "r²SCAN", "program": "dft", "known_error": "Its classing of a given order agreed with a second analysis for all 137 antiferromagnets in our tests, so it is as sure as the calculated order and structure."}, "notes": ["The values leave out spin–orbit coupling.", "The remaining notes are on the crystal's structure and ground state.", "r²SCAN puts the magnetic metals Cr, Fe and Co too low in energy beside many of their compounds, so one that has been made can seem unstable, most of all where that element is among its competing phases."], "caution": "The crystal's structure or ground state is in some doubt; see the notes after the results.", "structure": {"cell": {"a": 3.915, "c": 5.392}, "sites": [["Co", "1a", 0, 0, 0], ["Rh", "1b", 0, 0, 0.5], ["Sb", "2d", "1/3", "2/3", 0.2333]], "relaxed_in": "r²SCAN", "starting_structure": "a calculated one from the Open Quantum Materials Database"}, "values": {"is_altermagnet": false, "largest_spin_moment_within_a_sphere_μB": 0.6}, "ground_state": {"method": "r²SCAN", "program": "dft", "energy_above_hull_meV_per_atom": 113, "magnetic_order": "antiferromagnetic"}, "notes_on_the_results": {"notes": ["In the calculated order, spins are opposed in 2/3 of the Co–Co pairs at 3.92 Å and in none at 5.39 Å. The real crystal's pattern can be another.", "It isn't an altermagnet, since a translation takes one spin's atoms to the other's, which makes the two spins' bands the same at every k-point. None of the orders that were searched is one.", "The remaining notes are on the crystal's structure and ground state.", "Only some starts reach its moments, and DFT often gives such a metal moments that the real one lacks, so this one's may not be real."]}}